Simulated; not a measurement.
{"formula": "GeTe2", "space_group": "Ibam", "property": "optical response and colour of a metal", "method": {"name": "r²SCAN+rVV10", "program": "dft", "known_error": "In our tests on 21 metals, its reflectance near 633 nm missed the measured one by 4 percentage points in the median, but by 19 to 28 in copper, TiN and AuAl₂, and in an earlier test by 38 in VN."}, "notes": ["The spectrum is that of independent particles, without local fields or spin–orbit coupling. The free electrons' damping isn't calculated, but taken as 0.1 eV. The transitions between bands are smeared by 0.1 eV, and their lifetimes, which would smooth peaks and dips, are left out.", "A reflectance is a flat surface's at normal incidence, and the colour is that of its mirror reflection in daylight. They and ε are means over polarisations. The film is free-standing and has that mean ε, and the sunlight is AM1.5G. The sphere is far smaller than the wavelength, and a value for a range is a mean over photon energy. The dip is the lowest clear local minimum from 390 to 750 nm, and its place is only rough.", "Local fields would change ε most for light polarised perpendicular to its chains."], "caution": "Some of these results are doubtful; see the notes after them.", "structure": {"cell": {"a": 6.77, "b": 9.313, "c": 6.578}, "sites": [["Ge", "4a", 0, 0, 0.25], ["Te", "8j", 0.2285, 0.1397, 0]], "relaxed_in": "r²SCAN+rVV10", "starting_structure": "a calculated one from the Open Quantum Materials Database"}, "values": {"unscreened_plasma_energy_of_free_electrons_eV": null, "polarisation_of_plasmon_and_onset": "none, as they are those of the mean ε", "lowest_plasmon_eV": null, "interband_onset_eV": null, "reflectance_percent": {"450 nm": 34, "550 nm": 33, "633 nm": 32, "650 nm": 32}, "permittivity_at_633_nm": {"ε1": 10, "ε2": 7.3}, "dip_in_reflectance": {"wavelength_nm": 410, "reflectance_percent": 28}, "interband_ε2": {"0.5 eV": 1.6, "0.75 eV": 1.8, "1 eV": 3.0, "1.25 eV": 5.9, "1.5 eV": 8.0, "2 eV": 7.5, "3 eV": 5.9, "5 eV": 10}, "colour_CIELAB": {"L*": 64, "a*": -1, "b*": 0, "C*": 2}, "sunlight_absorbed_by_an_opaque_piece_percent": 67, "daylight_through_a_10_nm_film_percent": 43, "width_of_hyperbolic_range_eV": 0.0, "absorption_of_a_small_sphere_in_water_um2_per_um3": {"400 to 700 nm": 10, "700 to 1350 nm": 3.5}, "mean_interband_ε2_from_800_to_2500_nm": 4.1}, "ground_state": {"method": "r²SCAN+rVV10", "program": "dft", "energy_above_hull_meV_per_atom": 61, "magnetic_order": "none"}, "notes_on_the_results": {"notes": ["In this method it is a semimetal, whose few free carriers depend on how the Fermi level is smeared. Their plasma energy comes out about 1.0 eV (1.0 along a, 1.1 along b and 1.0 along c), which is too rough to count as a value, and the plasmon gets none either.", "Up to 8 eV, the mean ε₂ of the transitions between bands has local peaks of 10 at 2.6 eV and 14 at 4.0 eV. It is already over 1 at 0.3 eV, the lowest energy that is looked at, so no onset is given.", "At 633 nm, by axis, ε is 8.0 + 4.0i along a, 6.0 + 5.2i along b and 17 + 13i along c. Depending on the polarisation, it reflects 26% along a, 26% along b and 44% along c, a contrast of 18 points.", "Between 0.5 and 5 eV, a small sphere of it in water absorbs with its most prominent peak at 2.80 eV, where its cross-section for each volume is 16 μm² per μm³ and ε is 4.2 + 6.7i for the polarisation that absorbs most. By 5 eV that cross-section has risen further, to 41. The sphere's plasmon needs ε₁ near −3.5 and a small ε₂.", "From 4.12 eV to 6.84 eV, ε₁ is negative for one polarisation and positive for another. But to count as hyperbolic it has to be larger in size than ε₂ in both, and no such range is 0.05 eV wide. Within that stretch it comes nearest at 4.98 eV, where ε is 2.9 + 11i along a, 4.1 + 8.5i along b and −5.1 + 11i along c.", "The remaining notes are on the crystal's structure and ground state.", "Another structure of this formula, one built by analogy with a form of GeSe₂, in space group I-42d, whose strongest bonds, judged by their lengths, form a three-dimensional network, lies 36 meV per atom below the crystal.", "Spin–orbit coupling takes the ground state's density of states at the Fermi level from 0.13 to 0.10 per eV per atom."]}, "run_times": {"this_property": ["r²SCAN+rVV10 single point with independent-particle optics (6 atoms, 300 k-points, 56 empty bands): 25 min on 4 vCPUs (AMD EPYC)."]}}